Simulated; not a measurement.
{"formula": "C10H18O5", "space_group": "C2", "property": "effective masses", "method": {"name": "r²SCAN+rVV10 without spin–orbit coupling or phonons, as the bare bands' conductivity masses, averaged over each edge's carriers at 300 K", "program": "The DFT code and BoltzTraP2 26.3.1"}, "notes": ["A carrier's mass is the harmonic mean over directions.", "The distance to the next band is the least at one k-point, among the states within 0.1 eV of the edge.", "A density-of-states mass gives the effective density of states at 300 K, and can lie under the conductivity mass where a band isn't parabolic.", "Values are capped at 50 mₑ. A heavier mass is only rough, and the interpolation's noise can make it far too light.", "Coordinates of k are in the reciprocal axes of the conventional cell.", "The remaining notes are on the crystal's structure and ground state.", "In a crystal of molecules, the gap in r²SCAN+rVV10 was typically 35 to 45% narrower than by G₀W₀ in our tests."], "caution": "Some of these results are doubtful; see the notes after them.", "structure": {"cell": {"a": 8.691, "b": 6.716, "c": 17.679, "beta": 90.71}, "sites": [["C", "4c", 0.05, 0, 0.1639], ["C", "4c", 0.1164, 0.502, 0.6842], ["C", "4c", 0.1425, 0.5074, 0.1271], ["C", "4c", 0.1456, 0.4162, 0.6061], ["C", "4c", 0.159, 0.2848, 0.1204], ["C", "4c", 0.2138, 0.0162, 0.1973], ["C", "4c", 0.2133, 0.2172, 0.0429], ["C", "4c", 0.2219, 0.0048, 0.2826], ["C", "4c", 0.206, 0.0511, 0.6358], ["C", "4c", 0.2301, 0.7592, 0.3765], ["H", "4c", 0.0355, 0.9556, 0.7949], ["H", "4c", 0.0449, 0.8944, 0.1168], ["H", "4c", 0.0458, 0.4003, 0.7176], ["H", "4c", 0.052, 0.5574, 0.0882], ["H", "4c", 0.0439, 0.348, 0.5793], ["H", "4c", 0.0605, 0.6469, 0.6825], ["H", "4c", 0.1108, 0.5479, 0.1846], ["H", "4c", 0.1098, 0.0577, 0.6754], ["H", "4c", 0.1337, 0.2636, -0.0019], ["H", "4c", 0.1437, 0.7562, 0.4214], ["H", "4c", 0.1552, 0.1293, 0.306], ["H", "4c", 0.1621, 0.823, 0.5683], ["H", "4c", 0.1735, 0.7806, 0.9681], ["H", "4c", 0.2037, 0.4594, 0.3381], ["H", "4c", 0.2239, 0.0556, 0.0412], ["H", "4c", 0.2092, 0.4043, 0.8269], ["H", "4c", 0.2498, 0.5816, 0.1128], ["H", "4c", 0.248, 0.0274, 0.4852], ["O", "4c", 0.0152, 0.1965, 0.1385], ["O", "4c", 0.1569, 0.8202, 0.3068], ["O", "4c", 0.1558, 0.9693, 0.5656], ["O", "4c", 0.2023, 0.5757, 0.5613], ["O", "4c", 0.2373, 0.7126, 0.8229]], "relaxed_in": "r²SCAN+rVV10", "starting_structure": "a measured one from the Crystallography Open Database"}, "values": {"electron_mass_mₑ": 1.7, "electron_masses_by_direction_mₑ": {"along a": 0.82, "along b": 1.9, "along c": "over 50"}, "electron_density_of_states_mass_mₑ": 2.1, "effective_density_of_conduction_states_at_300_K_per_cm3": 7.4e+19, "conduction_bottom_at": "zone-boundary point k = (0, 0, 0.5)", "distance_to_the_next_conduction_band_eV": 0.83, "hole_mass_mₑ": "over 50", "hole_masses_by_direction_mₑ": {"along b": 40, "along a": "over 50", "along c": "over 50"}, "hole_density_of_states_mass_mₑ": 21, "effective_density_of_valence_states_at_300_K_per_cm3": 2.4e+21, "valence_top_at": "zone-boundary point k = (0, 0, 0.5)", "distance_to_the_next_valence_band_eV": 0.01}, "ground_state": {"method": "r²SCAN+rVV10", "program": "dft", "energy_above_hull_meV_per_atom": 179, "magnetic_order": "none"}, "notes_on_the_results": {"notes": ["Electrons, whose edge lies at the zone-boundary point k = (0, 0, 0.5): 0.82 mₑ along a, 1.86 along b and 6300 along c, with a harmonic mean of 1.71. Their density-of-states mass, with all bands and valleys, is 2.06 mₑ. At the edge's own wavevector, the next band lies 0.96 eV higher. Among the states within 0.1 eV of the edge, that vertical distance falls to about 0.83 eV.", "Holes, whose edge lies at the zone-boundary point k = (0, 0, 0.5): 40.3 mₑ along b, 140 along a and 510 along c, with a harmonic mean of 88. Their density-of-states mass, with all bands and valleys, is 21.0 mₑ. At the edge's own wavevector, the next band lies 0.09 eV lower. Among the states within 0.1 eV of the edge, that vertical distance falls to about 0.01 eV.", "The remaining notes are on the crystal's structure and ground state.", "Its volume ends 6% smaller than in the measured structure from which it began. The calculation leaves out thermal and zero-point expansion."], "on_the_method": {"known_error": "We have no test on crystals of molecules or on bands as narrow as its holes', whose masses depend strongly on the functional, and whose real carriers often hop as small polarons."}}, "run_times": {"this_property": ["r²SCAN+rVV10 single point with band energies, 6 runs (66 atoms, 24 k-points): from 6 s (bands at 1 k-point) to 1.8 min (bands at 320 k-points) on 16 vCPUs (AMD EPYC), summing to 4.5 min.", "BoltzTraP2, band interpolation and Boltzmann transport (66 atoms, 8 bands, 293 irreducible k-points): 4 s on 4 vCPUs (AMD EPYC).", "Together these used 73 vCPU-minutes."]}}